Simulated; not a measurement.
{"formula": "Ag2MgSiS4", "space_group": "I-4", "property": "point defect", "of": {"defect": "N on S's site"}, "method": {"name": "r²SCAN supercell at one k-point, searched from several starting structures in PBEsol, corrected for its size, and set against HSE06's band edges", "program": "VASP 6.6.1, with our DFT code for the band edges and the permittivity, and pydefect 0.10.1 for the correction", "known_error": "Twenty-four acceptors' levels were 0.26 eV from measured ones on average, and mostly too deep, and localised holes were up to 0.8 eV too deep; formation energies were 0.5 eV off for Schottky and Frenkel pairs, nearly all in halides, and a like calculation of neutral oxygen vacancies was 0.8 eV off."}, "notes": ["Charges from +3 to −1 were calculated, in a supercell of 48 atoms whose images lie 10.5 Å apart. There, at one mean-value k-point, away from Γ, VASP relaxed 16 defect structures with PBEsol, and then, with r²SCAN, the best at each charge that the defect held. A relaxation stops, often at its first step in the second functional, once it is predicted to gain under 4 meV more in the first or 8 meV in the second, and that gain is counted. One that runs out of steps may have up to 50 meV left. The size correction (after Kumagai and Oba) uses a static permittivity of 7.3 to 7.9 by axis.", "N₂ is taken as no richer than at 1000 K and 1 bar, and all else is at 0 K.", "The remaining notes are on the crystal's structure and ground state.", "r²SCAN puts Cu's and Ag's filled d levels too high, so such a compound's gap is typically 0.6 to 1.1 eV too narrow, and can close."], "caution": "Some of these results are doubtful; see the notes after them.", "values": {"host_band_gap_eV": 2.93, "stable_charges": [0, -1], "further_charges_may_be_stable": true, "transition_levels": [{"charges": "0/-1", "above_valence_band_eV": 0.81, "below_conduction_band_eV": 2.12, "kind": "hole localised at the defect"}], "formation_energy_with_fermi_level_at_valence_band_top_eV": {"+1": 3.56, "0": 2.98, "-1": 3.79}, "formation_energy_with_fermi_level_in_mid_gap_eV": 2.33, "growth_for_these_energies": {"favours_the_defect": "most", "chemical_potentials_from_elements_at_0_K_eV": {"N": -1.03, "S": -0.35}, "in_equilibrium_with": ["the phases into which the crystal would decompose, in its place", "N₂ gas at 1000 K and 1 bar", "solid Ag₁₀Si₃S₁₁ from the Materials Project", "solid Ag₈SiS₆ from the Materials Project", "solid Si₃N₄ from the Materials Project"]}, "unpaired_electrons": {"0": 1, "-1": 0}}, "structure": {"cell": {"a": 5.714, "c": 10.617}, "sites": [["Ag", "2a", 0, 0, 0], ["Ag", "2c", 0, 0.5, 0.25], ["Mg", "2b", 0, 0, 0.5], ["Si", "2d", 0, 0.5, 0.75], ["S", "8g", 0.2088, 0.276, 0.6348]], "relaxed_in": "r²SCAN", "starting_structure": "a calculated one from the Alexandria database"}, "ground_state": {"method": "r²SCAN", "program": "our DFT code", "energy_above_hull_meV_per_atom": 6, "magnetic_order": "none"}, "notes_on_the_results": {"notes": ["Aligned by the mean electrostatic potential, HSE06's valence-band top lies 0.53 eV below r²SCAN's, and its conduction-band bottom 0.16 eV above r²SCAN's, whose gap is 2.24 eV with the supercell's settings. Unless it is said below, a deep level stays put while those edges move, so its depth changes by that edge's shift.", "At the level (0/−1) the hole is localised on and around one N (one with 2 Ag, 1 Mg and 1 Si neighbours). Its energy is taken from the orbital that it empties, in the distorted cell with that orbital filled, since r²SCAN would spread it out, and moves with the valence-band top from r²SCAN to HSE06. In our tests holes that spread this far over their neighbours came out 0.2 to 0.3 eV too deep in a cell of the usual size. It isn't known whether the defect can turn positive, since no starting structure put a second hole into the first one's distortion.", "At a charge of −1, it has 1 Si at 1.67 Å, 1 Mg at 1.99 Å and 2 Ag at 2.23 to 2.28 Å, where S had 1 Si at 2.14 Å, 1 Mg at 2.44 Å and 2 Ag at 2.54 to 2.60 Å, and lies 0.3 Å off the site. At a charge of 0 the defect has the localised hole. 28% of its orbital is on one N, with 43% in all on two Ag nearby. The N's bond to Si, of 1.67 Å, lengthens by 0.05 Å, its bond to Mg, of 1.99 Å, lengthens by 0.07 Å, and its 2 bonds to Ag, of 2.23 to 2.28 Å, shorten by between 0.02 and 0.05 Å.", "At a charge of +1 it or the atoms near it can rearrange, but the best such structure that was found misses being stable by 0.59 eV where it comes nearest: it has 1 Si at 1.72 Å, 1 S at 1.88 Å, 1 Mg at 2.09 Å and 1 Ag at 2.41 Å, where S had 1 Si at 2.14 Å, 1 Mg at 2.44 Å and 2 Ag at 2.54 to 2.60 Å (of which 1 Ag is now 3.90 Å away), and lies 0.9 Å off the site, and one S atom has moved 0.9 Å towards the defect's site.", "These energies put the crystal 6 meV per atom above its competing phases of other formulas, which is within the functional's error, so it is taken as level with them, which narrows the chemical potentials' range or fixes them.", "The following capture's numbers are only for information, and aren't settled, since the carrier is loosely trapped, and in GaN such a one's emission came out 0.8 eV too low. At a charge of 0 the defect can capture an electron from the conduction-band bottom, which frees 2.11 eV. The atoms then move, by 3.2 amu^½ Å in mass-weighted distance, and give 0.31 eV to phonons, so the emission peaks at 1.81 eV. Of that relaxation, 0.12 eV is the correction for the cell's size, mostly for the ions' polarisation beyond it. The motion and its forces are only those within the cell. By the forces that set off that motion, the phonons' mean energy is 59 meV, and so the Huang–Rhys factor is 5.3. That makes the band 0.32 eV wide at half its height in the cold, and 0.35 eV at 300 K. The two states' parabolas cross 2.6 eV up, which is the classical barrier to capture without light. Any error in HSE06's gap passes into these energies.", "These further numbers aren't settled. A state at a charge of +2 isn't counted, since this method can't put a further, loosely held hole on the same footing as the trapped first one. If it is counted, then by r²SCAN's own states, at +3, +2, +1, 0 and −1, without the trapped one, (+2/0) lies 0.08 eV above the valence-band top. A carrier in a wide orbital is counted from its band edge there, and moves with it from r²SCAN to HSE06. The energy of so spread a hole depends on the cell. At its one k-point, the perfect crystal's highest filled level lies 0.02 eV below the valence-band top.", "Only the nearest neighbours are listed, so longer bonds may be left out. HSE06 often makes so wide a gap too narrow, by a few tenths of an eV or, in the widest, by over 2 eV, so levels may lie further from one edge or both than is given, and one just inside the true gap may be missed. The edges' error also passes into the formation energies of charged states, and of those with a shallow or localised carrier."]}, "run_times": {"this_property": ["Our DFT code, r²SCAN single point (8 atoms, 4×4×4 k-mesh): 7 s on 4 vCPUs (Intel Xeon).", "Our DFT code, HSE06 single point with band energies (8 atoms, 4×4×4 k-mesh, bands at 1 k-point): 26 s on 16 vCPUs (Intel Xeon).", "Our DFT code, r²SCAN single point with band energies (8 atoms, 5×5×5 k-mesh, bands at 4 k-points): 6 s on 4 vCPUs (Intel Xeon).", "Our DFT code, r²SCAN DFPT Γ-point phonons, permittivity and Born charges with their ground state (8 atoms, 5×5×5 k-mesh, further k-points of its own for the field's response): 38 s on 16 vCPUs (Intel Xeon).", "pydefect, finite-size charge corrections, 23 runs: 2 to 4 s each on 4 vCPUs, summing to 63 s.", "Its runs, timed or not, include those on the perfect crystal, and any on an element, but not those behind its hull of competing phases."]}}